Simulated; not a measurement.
{"formula": "FeNi3", "space_group": "R-3m", "property": "magnetocrystalline anisotropy and orbital moments", "method": {"name": "r²SCAN with spin–orbit coupling, in the projected form, by second variation, summed by tetrahedra", "program": "dft", "known_error": "On 20 ferromagnetic metals in our tests, given their measured structures and orders, it had the measured easy direction for 16 and the anisotropy constant within a factor of two for 10, but another order can reverse its sign. r²SCAN has no unique form for spins that can tilt. On 60 random magnets with small cells, in the DFT code but with smearing, older PAW data and coarser k-meshes, the spin–orbit part in its multicollinear form, which we trust less, differed from the projected form's by a median of 21%, and had the other sign for 6. In the projected form, second variation came within 10% of self-consistent runs for 56 of the 58 of those that had both."}, "notes": ["The anisotropy is for 0 K, and includes the dipolar energy. We haven't tested the orbital moments against measurements.", "An element's sites are numbered as they come in the structure.", "The remaining notes are on the crystal's structure and ground state.", "r²SCAN puts the magnetic metals Cr, Fe and Co too low in energy beside many of their compounds, so one that has been made can seem unstable, most of all where that element is among its competing phases.", "r²SCAN can give a metal moments that are too large, or that the real one lacks, and can choose the wrong order."], "structure": {"cell": {"a": 2.481, "c": 24.416}, "sites": [["Fe", "3a", 0, 0, 0], ["Ni", "3b", 0, 0, 0.5], ["Ni", "6c", 0, 0, 0.2495]], "relaxed_in": "r²SCAN", "starting_structure": "a calculated one from the Materials Project"}, "values": {"anisotropy_constant_MJ_per_m3": -0.14, "anisotropy_energy_meV_per_magnetic_atom": -0.0096, "easy_plane_at_right_angles_to": "c", "direction_is_clear_of_the_k_point_error": true, "field_that_turns_it_out_of_the_plane_T": 0.26, "spin_magnetisation_T": 1.35, "orbital_moments_μB": {"spins along c": {"Fe": 0.056, "Ni1": 0.05, "Ni2": 0.054}, "spins along a": {"Fe": 0.049, "Ni1": 0.054, "Ni2": 0.05}}}, "measured": ["Measured on Ni3Fe (Pm-3m): magnetic anisotropy constant -0.0025 MJ/m³ (K1, atomically ordered).", "Measured on Ni3Fe (Pm-3m): magnetic anisotropy constant -0.0025 MJ/m³ (K1, slowly cooled, atomically ordered).", "Measured on Ni3Fe (Pm-3m): saturation magnetisation 1.265 T (300 K).", "Measured on Ni3Fe (Pm-3m): saturation magnetisation 1.21 T (aged for maximum atomic ordering, approximate value).", "Measured on Ni3Fe (fcc): saturation magnetisation 1.265 T (300 K)."], "ground_state": {"method": "r²SCAN", "program": "dft", "energy_above_hull_meV_per_atom": 122, "magnetic_order": "ferromagnetic"}, "notes_on_the_results": {"notes": ["Spin–orbit coupling is added to the collinear state by second variation. In r²SCAN the spin moments within atomic spheres are Fe 2.90, Ni1 0.81, Ni2 0.81 μB. The magnetic atoms are taken to be those of Fe, Ni1 and Ni2.", "The spins lie in the plane at right angles to c. Along c they cost 0.0096 meV per magnetic atom more, so K = −0.142 MJ/m³, to within about 0.039 from the k-points and how they are summed.", "In meV per magnetic atom, the energy along a less that along c is made of +0.0137 from spin–orbit coupling in second variation with smearing, −0.0003 from removing the smearing and −0.0231 from the dipolar fields between the atoms (without a sample's shape). Half the change in each element's spin–orbit energy is Fe +0.0176, Ni −0.0037. That splits what two elements cause together equally between them, and would add up to the first part if second order were exact.", "Orbital moments are means over a site's atoms, projected on orthogonalised (Löwdin) atomic orbitals, in second variation, and positive where parallel to the atom's spin.", "As a magnet it has no easy axis, and so no magnetic hardness.", "The dipolar part is summed over the spin density of the run without spin–orbit coupling. It leaves out each atom's field on itself, taking an atom to be all the points that lie nearest to it. With touching spheres as the atoms, it would be −0.0230 meV per magnetic atom, in place of −0.0231.", "In its projected form, r²SCAN sees the spin density only along the direction that is being tested, so a tilt of the spins away from that direction has no exchange field.", "The finest k-mesh has 8,192 points. The directions' energies are summed on it by tetrahedra, which have no smearing but converge more slowly with the k-mesh. The density, the spin and orbital moments and the elements' shares have a Gaussian smearing of 0.1 eV. The PAW data and the cutoff, of 561 eV, are the defaults of the DFT code.", "The remaining notes are on the crystal's structure and ground state.", "The crystal lies 122 meV per atom above another structure of this formula, a measured one (COD 9013941) in space group Pm-3m."]}, "run_times": {"this_property": ["r²SCAN single point (4 atoms, 1,024 k-points, spin-polarised): 12 s on 4 vCPUs (Intel Xeon).", "NumPy and SciPy, dipolar sum over the spin density: 1 s on 4 vCPUs (Intel Xeon).", "r²SCAN single point with force-theorem magnetic anisotropy, continued from the converged state (4 atoms, 1,024 k-points, 8,192-point k-mesh for the non-self-consistent bands, spin-polarised): 95 s on 4 vCPUs (Intel Xeon).", "Together these used 7.2 vCPU-minutes."]}}